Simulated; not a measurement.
{"formula": "Ca2Pd2Ga", "space_group": "C2/c", "property": "plasma frequency and Fermi velocity", "method": {"name": "r²SCAN", "program": "The DFT code and BoltzTraP2 26.3.1", "known_error": "In our tests on 28 metals, its plasma frequencies missed the measured ones by 13% in the median and were mostly too high, most of all in the magnets Fe and FeSn, at 1.7 and 2.6 times the measured."}, "notes": ["BoltzTraP2 interpolated the bands from 2076 irreducible k-points. The sums over the Fermi surface are at 300 K, without spin–orbit coupling. The plasma frequency is Drude's, unscreened. All electrons are taken to have one mean free path λ, which isn't calculated. Correlations that make electrons heavier are left out."], "caution": "Some of these results are doubtful; see the notes after them.", "structure": {"cell": {"a": 9.876, "b": 5.683, "c": 7.803, "beta": 103.09}, "sites": [["Ca", "8f", 0.1499, 0.136, 0.1497], ["Pd", "8f", 0.1278, 0.3679, 0.5026], ["Ga", "4e", 0, 0.6336, 0.25]], "relaxed_in": "r²SCAN", "starting_structure": "a calculated one from the Materials Project"}, "values": {"plasma_frequency_eV": 2.76, "rms_fermi_velocity_1e5_m_per_s": 5.26, "resistivity_times_mean_free_path_1e-16_ohm_m2": 36.9, "lowest_plasma_frequency_eV": 2.21, "highest_plasma_frequency_eV": 3.6, "resistivity_times_mean_free_path_along_best_axis_1e-16_ohm_m2": 23.7, "resistivity_times_mean_free_path_along_worst_axis_1e-16_ohm_m2": 51.7}, "ground_state": {"method": "r²SCAN", "program": "dft", "energy_above_hull_meV_per_atom": 0, "magnetic_order": "none"}, "notes_on_the_results": {"notes": ["The plasma frequency is 3.60 eV at 3° from c, 2.25 along b and 2.21 at 3° from the normal to the bc plane, with a root mean square of 2.76.", "The resistivity times λ is 23.7 × 10⁻¹⁶ Ω m² along c, 51.0 along b and 51.7 normal to the bc plane, with a harmonic mean of 36.9.", "A check of the slopes at some points suggests that the interpolation makes the plasma frequency about 3% too low."]}, "run_times": {"this_property": ["r²SCAN single point with band energies, 8 runs (10 atoms, 200 k-points): from 11 s (bands at 93 k-points) to 52 s (bands at 690 k-points) on 16 vCPUs, summing to 4.2 min.", "BoltzTraP2, band interpolation and Boltzmann transport, 4 runs (10 atoms): from 3 s (5 bands, 93 irreducible k-points) to 16 s (6 bands, 2,076 irreducible k-points) on 4 vCPUs (Intel Xeon), summing to 28 s.", "Together these used 69 vCPU-minutes."]}}